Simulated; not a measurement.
{"reaction": "[MoO₃(OH)]⁻ + C₆H₈O₇ ⇌ [MoO₂(C₆H₆O₇)(OH)]⁻ + H₂O", "what": "Exchange of hydroxide, oxide or water for C₆H₈O₇, to give Mo(VI) with 1 × citrate, at a net charge of −1", "ligand": {"name": "citrate", "as_a_neutral_molecule": "C₆H₈O₇", "SMILES_without_its_movable_protons,_and_with_its_donors_numbered": "[O-:1]C(CC([O-:4])=[O:5])(CC([O-:6])=[O:7])C([O-:2])=[O:3]"}, "about": "An equilibrium in water at 25 °C and infinite dilution, of the sort that decides what wet etches, cleans and polishes dissolve and keep in solution. A complex here has one central atom, and is given in its lowest form found, with whatever number of bound waters that has. Ions and ligands are crossed to fill series, so many of these species would really precipitate, polymerise or react further, or form too slowly to be seen, and none of that is considered.", "series": ["Exchange of hydroxide, oxide or water for C₆H₈O₇, to give M(VI) with 1 × citrate, at a net charge of −1", "Exchange of hydroxide, oxide or water for L, with a charge of 0, to give Mo(VI) with 1 × L, at a net charge of −1", "Exchange of hydroxide, oxide or water for C₆H₈O₇, to give Mo(VI) with n × citrate, at a net charge of −1", "Exchange of hydroxide, oxide or water for C₆H₈O₇, to give Mo(VI) with 1 × citrate, at a net charge of q"], "method": {"solvent": "There are two models of the water, both inside a continuum. The fuller one gives each solute 12 explicit outer waters, beyond any that are bound to its centre. The other has no outer waters. The continuum has no hydrogen bonds, and hydrates small or highly charged ions too weakly, so without outer waters a reaction that neutralises charge is often too favourable by many powers of ten.", "structures": "The learned potential OrbMol-v2, with a cheap continuum and corrections from DFT, searched the number of bound waters, the donors, the protons' places, the shape and the conformation. The lowest forms were then relaxed in B3LYP-D4 by PySCF, in C-PCM water with SMD's radii, with def2-SVP on H to F, def2-TZVP on heavier atoms (less the main groups' f functions), and diffuse functions on N, chalcogens and halogens. They were ranked by their free energy in ωB97M-V, the main method, less 8 kJ/mol for each bound water, which is our estimate of its gain from outer waters. The lowest was given outer waters, as were any close second and any likely form with one or two more bound waters, which may last only among outer ones. The lowest of those was then taken, by that method and the potential's vibrations, or by DFT's own where those were in doubt. It's used in every method. The model with no outer waters uses the form from which that cluster was begun, which needn't be its own lowest. Except under its clusters, a species is described below as it is with no outer waters.", "outer_waters": "The learned potential searched about 250 arrangements of the outer waters on that form, and B3LYP-D4 relaxed the whole of the likeliest cluster in which the solute keeps its protons and ligands. Its vibrations are from one-sided differences of DFT's forces, less the potential's estimate of their anharmonic error. A solute X has the chemical potential of X(H₂O)₁₂, less that of (H₂O)₁₂ at a twelfth of the liquid's concentration. One minimum so stands for the liquid's many arrangements. Bound waters may come off as it relaxes, which leaves more than 12 outer ones, and those further ones are subtracted at water's own chemical potential. The solute's conformation isn't searched again among the waters, so it may keep an inner hydrogen bond that they would really open. A free ligand, or an ion with only water's ligands, usually has the mean of two or three independent searches. Any CCSD(T) value with outer waters is ωB97M-V's, plus what CCSD(T) changes in the reaction without them, in which each proton is for this counted as H₃O⁺ less H₂O. There is none if a species has another form among the waters.", "free_energies": "All methods share the terms for nuclear motion: a rigid rotor with B3LYP-D4's unscaled harmonic vibrations, from differences of its forces, with Grimme's free-rotor entropy for modes under about 100 cm⁻¹. Small imaginary wavenumbers, which waters' nearly free turns often give, count as real. The terms include the spin's multiplicity and the symmetry number, which for a complex and its clusters is that of its donors on the nearest ideal polyhedron, halved if it's chiral and its ligand isn't. A linear complex has the whole molecule's, if that is larger. Other forms, conformers and orbital degeneracy aren't counted. Solutes are at 1 mol/L, and water is the pure liquid.", "stand_ins": "So it searched again, with a closed-shell element standing in for the centre, for the forms and outer waters of [MoO₃(OH)]⁻, and for the forms and outer waters of [MoO₂(C₆H₆O₇)(OH)]⁻. DFT relaxed both results with the real element, and the second was taken if it was clearly lower or a new form.", "open_forms": "Where one of the free ligand's lowest forms was closed by a hydrogen bond from an acidic OH, its open conformers were searched too, and the lowest was also given outer waters, unless it lay far higher.", "energies": "Final energies are single points by PySCF, in the def2-TZVPD basis with density fitting, in SMD's continuum of water at 25 °C, with SMD18's radii for Br and I and at least 2 Å for each metal. Elements past Kr have def2's scalar-relativistic core potentials, and there is no other relativity, no spin–orbit coupling and no counterpoise correction. The second continuum is C-PCM, with 1.2 times the van der Waals radii (1.32 Å for H, and at least 2.4 Å for metals) and no surface tensions. The values in a vacuum are on the same structures. There most ions with two or more negative charges don't bind their last electrons, which only the basis holds in.", "water": "With outer waters, a water molecule's chemical potential is the step from (H₂O)₁₂ to (H₂O)₁₃, by the means of about 16 searches of each. Without them, it's that of one molecule in the continuum, at 55.34 mol/L.", "properties": "Charges, spins and Wiberg's bond orders are of ωB97M-V's orbitals in SMD, in intrinsic atomic orbitals that are built on the free atoms' Hartree–Fock orbitals. The frontier levels are that calculation's too, where the lowest empty one is often a diffuse state, and the dipole is about the centre of mass.", "tests": "Of 464 species that were searched again with twice the starts, 13 came out over 14 kJ/mol lower with outer waters, which is 2.5 powers of ten in a constant, and 13 as much higher. The largest fall was 25 kJ/mol. Of 925 searches of outer waters on ions that had several, 1 ended over 25 kJ/mol above their middle one, or the lower of two. Such a stray is left out, but wouldn't be noticed in a complex with a ligand, which nearly always has only one. In 189 reactions with no outer waters, ωB97M-V/def2-QZVPPD was 2.9 kJ/mol from the main method on average (4.2% of their free energies' mean size). In 189 reactions with no outer waters, ωB97M-V by Psi4 was 0.9 kJ/mol from the main method on average (1.3% of their free energies' mean size).", "runs": "The runs below include those on rival forms, whose warnings needn't apply to the forms that are used."}, "results": [{"model": "with 12 outer waters", "equation": "[MoO₃(OH)]⁻ + C₆H₈O₇ ⇌ [MoO₂(C₆H₆O₇)(OH)]⁻ + H₂O", "known_error": "We found too few measured constants of this sort to check it. As a rough guide, this is the check of our binding constants. Against 553 binding constants that were measured, or follow from measured constants, ωB97M-V's values with 12 outer waters were 2.5 powers of ten off on average (50% of their mean size), with a mean error of +1.8.", "scatter": "Independent searches of one solute's outer waters scatter by about 6 kJ/mol, which here is a standard deviation of about 1.3 in the value.", "log₁₀ K of exchange": {"ωB97M-V": 6.2, "PBE0-D3(BJ)": 4.5, "r²SCAN-D4": 5.1}, "agreement": "The 3 methods agree in sign, and span 1.7, or 27% of ωB97M-V's value. They share the structures and the model of the water, whose errors aren't in that spread."}, {"model": "with no outer waters", "equation": "[MoO₃(OH)]⁻ + C₆H₈O₇ ⇌ [MoO₂(C₆H₆O₇)(OH)]⁻ + H₂O", "known_error": "We found too few measured constants of this sort to check it. As a rough guide, this is the check of our binding constants. Against 553 binding constants that were measured, or follow from measured constants, ωB97M-V's values with no outer waters were 9.3 powers of ten off on average (185% of their mean size), with a mean error of +9.3.", "log₁₀ K of exchange": {"ωB97M-V": 6.2, "PBE0-D3(BJ)": 6.6, "r²SCAN-D4": 7.8, "LC-ωPBE-D3(BJ)": 7.5}, "agreement": "The 4 methods agree in sign, and span 1.6, or 26% of ωB97M-V's value. They share the structures and the model of the water, whose errors aren't in that spread.", "in_another_continuum": {"ωB97M-V in C-PCM": 9.1}}], "free_energy's_parts_kJ_per_mol": {"ωB97M-V energy in a vacuum": -137.3, "ωB97M-V SMD solvation": 78.1, "B3LYP-D4 nuclear motion, with spin and symmetry": 23.7, "total with no outer waters": -35.5, "ωB97M-V change to the model with outer waters": -0.1, "total with 12 outer waters": -35.6}, "species": [{"species": "[MoO₃(OH)]⁻", "spin": "singlet", "coordination_number": 4, "shape": "tetrahedral", "bonds_to_the_centre": [{"donor": "O", "B3LYP-D4_lengths_Å": [1.736, 1.738, 1.738], "ωB97M-V_bond_orders": [1.5, 1.48, 1.48]}, {"donor": "OH", "B3LYP-D4_lengths_Å": [1.916], "ωB97M-V_bond_orders": [0.71]}], "ωB97M-V_charges_e": {"Mo": 1.88, "O, on average": -0.81, "OH": -0.45}, "most_positive_proton": {"on": "O", "ωB97M-V_charge_e": 0.415, "B3LYP-D4_bond_length_Å": 0.972}, "ωB97M-V_levels_eV": {"highest filled": -10.364, "lowest empty": 0.836}, "ωB97M-V_dipole_D": 4.85, "ωB97M-V_SMD_solvation_energy_kJ_per_mol": -283.3, "B3LYP-D4_zero_point_energy_kJ_per_mol": 55.8, "symmetry_number": 3, "searched": {"relaxations by the learned potential": 528, "constitutions ranked by DFT": 25, "forms that DFT began to relax": 13}, "its_clusters_with_outer_waters": [{"hydrogen_bonds_given_to_the_outer_waters": 1, "hydrogen_bonds_taken_from_them": 7, "ωB97M-V_charge_on_them_e": -0.24, "B3LYP-D4_bonds_to_the_centre_Å": {"O": [1.742, 1.743, 1.754], "OH": [1.863]}, "ωB97M-V_chemical_potential_less_that_with_no_outer_waters_kJ_per_mol": 3.2}, {"hydrogen_bonds_given_to_the_outer_waters": 1, "hydrogen_bonds_taken_from_them": 6, "ωB97M-V_charge_on_them_e": -0.2, "B3LYP-D4_bonds_to_the_centre_Å": {"O": [1.74, 1.747, 1.747], "OH": [1.873]}, "ωB97M-V_chemical_potential_less_that_with_no_outer_waters_kJ_per_mol": 5.3}, {"hydrogen_bonds_given_to_the_outer_waters": 1, "hydrogen_bonds_taken_from_them": 6, "ωB97M-V_charge_on_them_e": -0.19, "B3LYP-D4_bonds_to_the_centre_Å": {"O": [1.739, 1.747, 1.748], "OH": [1.872]}, "ωB97M-V_chemical_potential_less_that_with_no_outer_waters_kJ_per_mol": 5.3}]}, {"species": "C₆H₈O₇", "spin": "singlet", "the_ligands'_movable_protons_are_on": {"alcohol O": 1, "carboxyl O (like atom 4)": 2, "carboxyl O (like atom 2)": 1}, "most_positive_proton": {"on": "O", "ωB97M-V_charge_e": 0.437, "B3LYP-D4_bond_length_Å": 0.977}, "ωB97M-V_most_negative_donor's_charge_e": -0.63, "ωB97M-V_levels_eV": {"highest filled": -10.718, "lowest empty": 0.805}, "ωB97M-V_dipole_D": 6.27, "ωB97M-V_SMD_solvation_energy_kJ_per_mol": -93.7, "B3LYP-D4_zero_point_energy_kJ_per_mol": 398.0, "symmetry_number": 1, "searched": {"relaxations by the learned potential": 528, "constitutions ranked by DFT": 5, "forms that DFT began to relax": 12}, "other_forms": [{"form": "C₆H₈O₇", "spin": "singlet", "the_ligands'_movable_protons_are_on": {"alcohol O": 1, "carboxyl O (like atom 4)": 2, "carboxyl O (like atom 2)": 1}, "conformation": "closed by a hydrogen bond from an acidic OH to another of its oxygens", "free_energy_above_it_with_no_outer_waters_kJ_per_mol": {"ωB97M-V": 4.2, "PBE0-D3(BJ)": 1.1, "r²SCAN-D4": 2.1, "LC-ωPBE-D3(BJ)": 2.2}}], "forms_compared_with_outer_waters": {"about": "Each is from its own search, and as DFT left it. Their free energies are by ωB97M-V and the learned potential's vibrations, and are unsure by about 10 kJ/mol. ", "forms": [{"form": "C₆H₈O₇", "spin": "singlet", "the_ligands'_movable_protons_are_on": {"alcohol O": 1, "carboxyl O (like atom 4)": 2, "carboxyl O (like atom 2)": 1}, "free_energy_kJ_per_mol": 0}, {"form": "C₆H₈O₇", "spin": "singlet", "the_ligands'_movable_protons_are_on": {"alcohol O": 1, "carboxyl O (like atom 4)": 2, "carboxyl O (like atom 2)": 1}, "conformation": "closed by a hydrogen bond from an acidic OH to another of its oxygens", "free_energy_kJ_per_mol": 3}]}, "its_clusters_with_outer_waters": [{"hydrogen_bonds_given_to_the_outer_waters": 3, "hydrogen_bonds_taken_from_them": 6, "ωB97M-V_charge_on_them_e": 0.13, "ωB97M-V_chemical_potential_less_that_with_no_outer_waters_kJ_per_mol": -11.0}, {"hydrogen_bonds_given_to_the_outer_waters": 3, "hydrogen_bonds_taken_from_them": 5, "ωB97M-V_charge_on_them_e": 0.15, "ωB97M-V_chemical_potential_less_that_with_no_outer_waters_kJ_per_mol": -15.3}, {"hydrogen_bonds_given_to_the_outer_waters": 3, "hydrogen_bonds_taken_from_them": 6, "ωB97M-V_charge_on_them_e": 0.14, "ωB97M-V_chemical_potential_less_that_with_no_outer_waters_kJ_per_mol": -0.6}]}, {"species": "[MoO₂(C₆H₆O₇)(OH)]⁻", "spin": "singlet", "coordination_number": 6, "shape": "distorted octahedral", "opposite_each_other": ["O and carboxyl O (like atom 2) of C₆H₆O₇", "O and carboxyl O (like atom 4) of C₆H₆O₇"], "bonds_to_the_centre": [{"donor": "alcohol O of C₆H₆O₇", "B3LYP-D4_lengths_Å": [1.943], "ωB97M-V_bond_orders": [0.69]}, {"donor": "carboxyl O (like atom 2) of C₆H₆O₇", "B3LYP-D4_lengths_Å": [2.219], "ωB97M-V_bond_orders": [0.28]}, {"donor": "carboxyl O (like atom 4) of C₆H₆O₇", "B3LYP-D4_lengths_Å": [2.531], "ωB97M-V_bond_orders": [0.12]}, {"donor": "O", "B3LYP-D4_lengths_Å": [1.709, 1.715], "ωB97M-V_bond_orders": [1.68, 1.67]}, {"donor": "OH", "B3LYP-D4_lengths_Å": [1.921], "ωB97M-V_bond_orders": [0.76]}], "ωB97M-V_charges_e": {"Mo": 1.86, "C₆H₆O₇": -1.14, "O, on average": -0.65, "OH": -0.41}, "the_ligands'_movable_protons_are_on": {"carboxyl O (like atom 4)": 2}, "most_positive_proton": {"on": "O", "ωB97M-V_charge_e": 0.436, "B3LYP-D4_bond_length_Å": 0.978}, "ωB97M-V_levels_eV": {"highest filled": -10.112, "lowest empty": 0.318}, "ωB97M-V_dipole_D": 6.92, "ωB97M-V_SMD_solvation_energy_kJ_per_mol": -268.1, "B3LYP-D4_zero_point_energy_kJ_per_mol": 394.0, "symmetry_number": 0.5, "searched": {"relaxations by the learned potential": 1848, "constitutions ranked by DFT": 162, "forms that DFT began to relax": 28}, "other_forms": [{"form": "[MoO₂(C₆H₆O₇)(OH)(H₂O)]⁻", "spin": "singlet", "shape": "octahedral", "donors": {"alcohol O of C₆H₆O₇": 1, "carboxyl O (like atom 2) of C₆H₆O₇": 1, "O": 2, "OH": 1, "H₂O": 1}, "the_ligands'_movable_protons_are_on": {"carboxyl O (like atom 4)": 2}, "free_energy_above_it_with_no_outer_waters_kJ_per_mol": {"ωB97M-V": 7.9, "PBE0-D3(BJ)": 10.9, "r²SCAN-D4": 8.7, "LC-ωPBE-D3(BJ)": 10.7}}, {"form": "[MoO₂(C₆H₆O₇)(OH)]⁻", "spin": "singlet", "shape": "trigonal bipyramidal", "donors": {"alcohol O of C₆H₆O₇": 1, "carboxyl O (like atom 2) of C₆H₆O₇": 1, "O": 2, "OH": 1}, "the_ligands'_movable_protons_are_on": {"carboxyl O (like atom 4)": 2}, "free_energy_above_it_with_no_outer_waters_kJ_per_mol": {"ωB97M-V": 15.7, "PBE0-D3(BJ)": 15.2, "r²SCAN-D4": 17.2, "LC-ωPBE-D3(BJ)": 17.0}}], "B3LYP-D4_harmonic_wavenumbers_cm⁻¹": "54 57 81 99 118 130 139 153 178 199 216 231 242 256 264 287 305 318 360 373 377 443 489 502 553 597 603 613 627 682 696 740 754 821 864 893 898 917 942 954 962 1001 1089 1127 1139 1195 1218 1277 1309 1320 1338 1375 1409 1425 1435 1495 1629 1722 1741 2786 3062 3064 3125 3147 3681 3771", "B3LYP-D4_atoms_Å": "Mo 0.000 0.000 0.000; O -1.646 -0.726 0.733; C -2.155 -0.367 1.995; C -2.890 -1.605 2.557; C -3.783 -1.439 3.778; O -4.893 -1.951 3.829; O -3.315 -0.765 4.813; C -3.120 0.825 1.838; C -2.527 2.004 1.116; O -1.454 2.005 0.525; O -3.296 3.080 1.167; C -0.939 0.043 2.862; O 0.122 0.272 2.199; O -1.037 0.149 4.099; H -2.140 -2.374 2.807; H -3.519 -2.002 1.750; H -3.497 1.171 2.812; H -3.997 0.495 1.256; O 0.956 -1.413 -0.110; O 1.315 1.394 0.126; O -0.531 0.321 -1.599; H -2.393 -0.376 4.619; H -2.888 3.810 0.661; H 1.706 1.528 1.005", "forms_compared_with_outer_waters": {"about": "Each is from its own search, and as DFT left it. Their free energies are by ωB97M-V and the learned potential's vibrations, and are unsure by about 10 kJ/mol. ", "forms": [{"form": "[MoO₂(C₆H₆O₇)(OH)]⁻", "spin": "singlet", "shape": "octahedral", "donors": {"alcohol O of C₆H₆O₇": 1, "carboxyl O (like atom 4) of C₆H₆O₇": 1, "carboxyl O (like atom 2) of C₆H₆O₇": 1, "O": 2, "OH": 1}, "the_ligands'_movable_protons_are_on": {"carboxyl O (like atom 4)": 2}, "free_energy_kJ_per_mol": 0}, {"form": "[MoO₂(C₆H₆O₇)(OH)(H₂O)]⁻", "spin": "singlet", "shape": "octahedral", "donors": {"alcohol O of C₆H₆O₇": 1, "carboxyl O (like atom 2) of C₆H₆O₇": 1, "O": 2, "OH": 1, "H₂O": 1}, "the_ligands'_movable_protons_are_on": {"carboxyl O (like atom 4)": 2}, "free_energy_kJ_per_mol": 20}]}, "its_clusters_with_outer_waters": [{"hydrogen_bonds_given_to_the_outer_waters": 2, "hydrogen_bonds_taken_from_them": 7, "ωB97M-V_charge_on_them_e": -0.1, "B3LYP-D4_bonds_to_the_centre_Å": {"alcohol O of C₆H₆O₇": [1.966], "carboxyl O (like atom 2) of C₆H₆O₇": [2.216], "carboxyl O (like atom 4) of C₆H₆O₇": [2.368], "O": [1.707, 1.72], "OH": [1.921]}, "ωB97M-V_chemical_potential_less_that_with_no_outer_waters_kJ_per_mol": -13.6}], "the_first_cluster's_B3LYP-D4_atoms_Å": "Mo 0.000 0.000 0.000; O -1.735 -0.318 0.870; C -1.963 0.059 2.210; C -2.993 -0.930 2.804; C -3.701 -0.479 4.067; O -4.923 -0.420 4.138; O -2.960 -0.168 5.114; C -2.486 1.511 2.257; C -1.633 2.467 1.473; O -0.619 2.117 0.863; O -2.027 3.712 1.467; C -0.605 -0.049 2.937; O 0.400 -0.155 2.174; O -0.544 -0.018 4.187; H -2.492 -1.888 3.017; H -3.757 -1.109 2.042; H -2.553 1.885 3.290; H -3.504 1.545 1.838; O 0.475 -1.604 -0.339; O 1.685 0.920 0.075; O -0.581 0.619 -1.496; H -1.976 -0.146 4.871; H -1.465 4.252 0.749; H 2.229 0.884 0.913; O -0.765 4.840 -0.395; H 0.167 4.509 -0.352; H -1.165 4.284 -1.120; O 3.246 0.818 2.247; H 2.823 0.905 3.141; H 4.026 1.393 2.259; O -1.811 3.109 -2.202; H -1.354 2.272 -1.981; H -2.753 2.949 -1.936; O -4.381 2.591 -1.431; H -4.585 3.117 -0.626; H -4.312 1.659 -1.107; O -4.819 4.074 0.909; H -5.357 3.576 1.544; H -3.905 4.001 1.248; O -6.067 0.305 1.608; H -5.736 0.040 2.493; H -6.239 1.257 1.687; O 3.365 0.258 -1.980; H 4.131 0.850 -1.932; H 2.765 0.557 -1.255; O 3.906 -2.260 -1.016; H 3.767 -1.361 -1.407; H 4.818 -2.495 -1.245; O 1.761 3.687 -0.499; H 2.466 4.024 0.073; H 1.697 2.729 -0.283; O -4.196 0.012 -0.483; H -3.309 -0.113 -0.084; H -4.812 0.065 0.282; O 2.068 0.900 4.718; H 1.965 1.790 5.088; H 1.150 0.561 4.612; O 3.620 -1.951 1.760; H 3.720 -2.041 0.786; H 3.516 -0.990 1.916"}], "run_times": ["a search by a learned potential (OrbMol-v2, with a cheap continuum), with single points by B3LYP-D4 in C-PCM water in PySCF, 2 runs (3 to 15 atoms): 18 to 77 s each on 8 vCPUs (AMD EPYC).", "relaxation of the likeliest forms by B3LYP-D4 in C-PCM water, in PySCF, 5 runs (3 to 9 atoms): 17 to 194 s each on 4 vCPUs (AMD EPYC).", "a search by a learned potential (OrbMol-v2, with a cheap continuum), with single points and forces by B3LYP-D4 in C-PCM water in PySCF (15 atoms): 166 s on 8 vCPUs (AMD EPYC).", "a search by a learned potential (OrbMol-v2, with a cheap continuum and a closed-shell stand-in for the centre), with single points by B3LYP-D4 in C-PCM water in PySCF (15 atoms): 79 s on 8 vCPUs (AMD EPYC).", "a search by a learned potential (OrbMol-v2, with a cheap continuum and a closed-shell stand-in for the centre), with single points and forces by B3LYP-D4 in C-PCM water in PySCF (15 atoms): 181 s on 8 vCPUs (AMD EPYC).", "vibrations by B3LYP-D4 in C-PCM water, in PySCF, 2 runs (3 to 6 atoms): 5 to 72 s each on 4 vCPUs (AMD EPYC).", "def2-TZVPD single points in PySCF, in four functionals in SMD water, and in ωB97M-V also in C-PCM and a vacuum, 9 runs (3 to 21 atoms): 11 to 1,113 s each on 4 vCPUs (AMD EPYC, Intel Xeon).", "a search for forms with more bound waters by a learned potential (OrbMol-v2, with a cheap continuum), with single points by B3LYP-D4 in C-PCM water in PySCF, 2 runs (12 to 30 atoms): 43 to 109 s each on 8 vCPUs (AMD EPYC, Intel Xeon).", "a search of outer waters by a learned potential (OrbMol-v2, with a cheap continuum), 11 runs (42 to 63 atoms): 614 to 1,692 s each on 32 vCPUs (AMD EPYC, Intel Xeon).", "relaxation with outer waters by B3LYP-D4 in C-PCM water, in PySCF, 12 runs (42 to 57 atoms): 428 to 1,266 s each on 16 vCPUs (AMD EPYC, Intel Xeon).", "a search of outer waters by a learned potential (OrbMol-v2, with a cheap continuum), with a closed-shell stand-in for the centre, 5 runs (42 to 63 atoms): 408 to 1,400 s each on 32 vCPUs (AMD EPYC, Intel Xeon).", "vibrations with outer waters by B3LYP-D4 in C-PCM water, in PySCF, 16 runs (42 to 60 atoms): 1,590 to 3,964 s each on 32 vCPUs (AMD EPYC, Intel Xeon).", "def2-TZVPD single points in PySCF, in three functionals in SMD water, 3 runs (42 atoms): 581 to 720 s each on 16 vCPUs (AMD EPYC).", "a search by a learned potential (OrbMol-v2, with a cheap continuum), with single points by B3LYP-D4 in C-PCM water in PySCF, 2 runs (21 to 30 atoms): 308 to 677 s each on 16 vCPUs (AMD EPYC).", "relaxation of the likeliest forms by B3LYP-D4 in C-PCM water, in PySCF, 2 runs (21 atoms): 449 to 549 s each on 8 vCPUs (AMD EPYC).", "a search by a learned potential (OrbMol-v2, with a cheap continuum), with single points and forces by B3LYP-D4 in C-PCM water in PySCF, 3 runs (21 to 30 atoms): 368 to 1,078 s each on 16 vCPUs (AMD EPYC).", "vibrations by B3LYP-D4 in C-PCM water, in PySCF, 5 runs (21 to 27 atoms): 385 to 1,553 s each on 16 vCPUs (AMD EPYC, Intel Xeon).", "def2-TZVPD single points in PySCF, in three functionals in SMD water, 7 runs (57 to 60 atoms): 830 to 1,617 s each on 32 vCPUs (AMD EPYC, Intel Xeon).", "relaxation of the likeliest forms by B3LYP-D4 in C-PCM water, in PySCF, 6 runs (24 to 27 atoms): 230 to 877 s each on 16 vCPUs (AMD EPYC).", "a search by a learned potential (OrbMol-v2, with a cheap continuum and a closed-shell stand-in for the centre), with single points by B3LYP-D4 in C-PCM water in PySCF (30 atoms): 608 s on 16 vCPUs (AMD EPYC).", "a search by a learned potential (OrbMol-v2, with a cheap continuum and a closed-shell stand-in for the centre), with single points and forces by B3LYP-D4 in C-PCM water in PySCF, 2 runs (30 to 33 atoms): 994 to 1,081 s each on 16 vCPUs (AMD EPYC).", "def2-TZVPD single points in PySCF, in four functionals in SMD water, and in ωB97M-V also in C-PCM and a vacuum, 10 runs (24 to 27 atoms): 931 to 2,152 s each on 8 vCPUs (AMD EPYC, Intel Xeon).", "relaxation with outer waters by B3LYP-D4 in C-PCM water, in PySCF, 4 runs (60 to 63 atoms): 1,595 to 2,349 s each on 32 vCPUs (AMD EPYC).", "def2-TZVPD single points in PySCF, in three functionals in SMD water (63 atoms): 1,346 s on 60 vCPUs (Intel Xeon)."]}